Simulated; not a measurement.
{"formula": "Sr2Pd2Al", "space_group": "Fdd2", "property": "surface energy and work function", "of": {"face": "(1 0 0)", "terminations": ["Al, with Sr at 0.85 Å beneath it as cut", "Sr, with Pd at 0.08 Å beneath it as cut"]}, "method": {"name": "r²SCAN on a slab", "program": "dft", "known_error": "In our r²SCAN tests, work functions were 0.2 eV too low on average and up to 0.7 (37 faces of 16 crystals), and five elements' mean surface energies within 21% of measurement; compounds' are untested."}, "notes": ["The surface stress is rough: in our test on one face of a metal, it went from 0.8 to 1.9 N/m with the mesh and the thickness.", "The slab's two sides differ, so its energy and stress are their means, and any pair of numbers is in the order of the terminations.", "The slab is bare and stoichiometric. A learned potential (PET-OMat) chose its cut and starting positions, from which r²SCAN relaxed it, with its middle held. A reconstruction may have been missed, and no other thickness was tried."], "values": {"mean_surface_energy_J_per_m2": 0.85, "work_function_eV": [3.03, 2.7], "mean_tensile_surface_stress_averaged_over_directions_N_per_m": 0.8, "outer_atoms_move_out_from_slab_middle_A": [{"Al": -0.33}, {"Sr": 0.18}]}, "structure": {"cell": {"a": 10.397, "b": 15.699, "c": 6.044}, "sites": [["Sr", "16b", 0.082, 0.2008, 0], ["Pd", "16b", 0.0899, 0.1284, 0.4914], ["Al", "8a", 0, 0, 0.2781]], "relaxed_in": "r²SCAN", "starting_structure": "a measured one from the Crystallography Open Database", "slab": {"atoms": 30, "thickness_A": 15.6, "surface_cell": {"a": 6.04, "b": 8.41, "gamma": 111.1}}}, "ground_state": {"method": "r²SCAN", "program": "dft", "energy_above_hull_meV_per_atom": 0, "magnetic_order": "none"}, "notes_on_the_results": {"notes": ["The cut breaks 12.6 Sr–Al (3.43 to 3.72 Å), 12.6 Sr–Pd (3.16 to 3.34 Å), 10.5 Sr–Sr (3.80 to 3.83 Å), 4.2 Pd–Al (2.54 to 2.57 Å) and 4.2 Pd–Pd (3.01 Å) bonds per nm², for the two new faces together.", "Another cut of this face gives 0.84 J/m², as the mean of its two sides.", "Another cut of this face gives 0.85 J/m²."]}, "run_times": {"this_property": ["The learned potential PET-OMat, first guess at the structure, which DFT may not use (10 atoms): 7 s on 4 vCPUs (Intel Xeon).", "The learned potential PET-OMat, screening and relaxations of candidate slabs, 3 runs (at most 112 atoms): from 40 s (1 face) to 6.3 min (13 faces) on 16 vCPUs (AMD EPYC), summing to 8.2 min.", "r²SCAN relaxation in a fixed cell, 7 runs (cell with vacuum): from 69 s (30 atoms, 30 k-points, 5 steps) to 4.8 min (60 atoms, 16 k-points, 5 steps) on 16 vCPUs (Intel Xeon), summing to 18 min.", "r²SCAN single point, 14 runs: from 18 s (10 atoms, 9×9×9 k-mesh) to 4.2 min (60 atoms, 35 k-points, cell with vacuum) on 16 vCPUs (Intel Xeon), summing to 26 min.", "Together these used 14 vCPU-hours.", "These runs were for 7 cuts of its faces together."]}}